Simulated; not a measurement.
{"material": "amorphous Si₄₃H₃₆N₂₁ at 2.066 g/cm³", "family": "covalent amorphous films", "design": {"base": "Si", "second": "H", "second_percent": 36, "third": "N", "third_percent": 21, "fourth": null, "fourth_percent": 0, "packing": 88}, "nominal_atomic_percent": {"H": 36.0, "N": 21.0, "Si": 43.0}, "method": "One cell of this glass, which learned potentials quenched from the melt and DFT then relaxed. One cell's values scatter about the glass's. Springs hindered gas molecules from forming while it was hot, and where there is Si they also hinder any O from bonding to C or H. The density is an input. So fast a quench leaves far more dangling bonds than a real film has, and the composition may really crystallise or unmix. VASP then calculated the cells in r²SCAN+rVV10 at one k-point, without spin. A cell counts as relaxed if no force is over 0.15 eV/Å. A learned potential proposes how the ions follow a strain or a field, and directions in which it slides are pinned. That can leave one cell's modulus a fifth too high. The moduli are Voigt's averages, an upper bound. Neighbours are counted within 0.4 Å of the sum of their covalent radii but not across four-membered rings, and their means are over the atoms other than hydrogen. The mean bond length averages each kind of bond's median, and leaves out bonds to hydrogen. The formation energy is from the elements' crystals and molecules, whose runs had their own cutoff and k-meshes, with no correction. The electrons' responses are plain r²SCAN's. The spectrum is of independent electrons on a finer mesh, with the empty bands raised by HSE06's shift. The index is at 633 nm, from ε∞ in a finite field, with that spectrum's dispersion. A defect's absorption can pull a cell's index below √ε∞.", "check_against_measurements": {"summary": "Against measurements on deposited films, at their measured densities, this method's mean error, and its root-mean-square error in a change, were: Young's modulus 15% high and 31% (9 cases, and 4 with no value); index 31% high and 76% (10 cases, and 7 with no value); dielectric constant κ 4% low and 23% (13 cases, and 1 with no value). Over amorphous materials of all sorts, they were 1% high and 2% for 50 bond lengths, and 1% high and 13% for 53 coordination numbers. The index did no better than predicting no change. No formation energy or thermal conductivity was compared.", "properties": {"Young's modulus": {"bar": "missed, with an error in a change of 31%, against a bar of 22% and 143% for predicting no change", "least_change_taken_as_resolved": "37%"}, "dielectric constant κ": {"bar": "missed, with an error in a change of 23%, against a bar of 15% and 40% for predicting no change", "least_change_taken_as_resolved": "27%"}, "mean bond length": {"bar": "missed, with an error in a change of 2.7% among films, against a bar of 2% and 22% for predicting no change", "least_change_taken_as_resolved": "4%"}, "mean coordination number": {"bar": "missed, with an error in a change of 13% (15% among films), against a bar of 10% and 69% for predicting no change", "least_change_taken_as_resolved": "17%"}}, "failed": {"refractive index": "an error in a change of 76%, against a bar of 3.5% and 18% for predicting no change"}}, "atoms_in_the_cell": {"H": 48, "N": 28, "Si": 57}, "density_g_per_cm3": 2.066, "youngs_modulus_gpa": 79.647, "mean_coordination": 3.6, "mean_bond_length_angstrom": 1.955, "formation_energy_ev_per_atom": -0.261, "pressure_gpa": 1.24, "bulk_modulus_gpa": 57.61, "shear_modulus_gpa": 31.367, "failures": [], "structure_from_the_learned_potential": {"cubic_cell_side_angstrom": 11.795, "positions_angstrom": {"H": [[10.642, 5.814, 6.611], [3.096, 3.874, 1.854], [10.171, 7.455, 8.045], [10.183, 8.597, 11.553], [9.965, 0.178, 3.864], [7.014, 8.117, 3.776], [6.8, 1.65, 1.584], [4.642, 1.054, 0.235], [11.424, 10.232, 8.675], [5.593, 3.83, 1.807], [2.111, 2.599, 0.317], [0.657, 6.911, 7.076], [10.124, 3.189, 9.791], [9.215, 6.714, 0.345], [3.944, 2.893, 10.687], [3.722, 4.944, 11.794], [9.194, 7.778, 10.211], [7.986, 0.094, 5.286], [8.101, 9.885, 0.266], [11.315, 9.01, 3.618], [7.037, 1.81, 7.042], [0.657, 9.33, 6.853], [4.341, 4.358, 3.603], [6.374, 2.938, 5.681], [8.895, 8.798, 5.154], [5.256, 6.227, 1.67], [8.211, 8.803, 8.271], [1.814, 10.531, 5.757], [8.728, 0.873, 2.111], [4.408, 4.736, 9.478], [6.653, 8.15, 10.02], [3.181, 1.792, 1.986], [6.512, 11.314, 1.337], [6.636, 5.106, 5.19], [7.238, 7.759, 1.246], [7.762, 7.14, 5.77], [10.49, 10.117, 5.125], [9.402, 10.412, 9.864], [1.064, 1.225, 3.006], [10.526, 2.08, 3.295], [4.998, 3.031, 7.643], [8.534, 2.206, 4.698], [4.385, 8.076, 4.552], [6.421, 8.641, 6.881], [0.721, 5.071, 5.772], [6.386, 2.566, 3.699], [11.1, 5.503, 9.484], [6.111, 6.104, 8.911]], "N": [[6.326, 11.143, 7.707], [9.289, 7.66, 2.803], [9.113, 0.987, 10.88], [4.61, 9.639, 9.334], [6.081, 10.268, 4.882], [4.26, 7.142, 10.549], [5.507, 9.249, 0.194], [0.947, 3.97, 3.533], [1.631, 6.301, 10.56], [7.705, 5.362, 1.977], [2.64, 7.941, 8.377], [2.402, 5.045, 7.709], [0.091, 6.57, 3.47], [1.488, 0.87, 10.355], [6.597, 11.326, 10.496], [2.23, 10.879, 8.339], [11.382, 2.603, 0.132], [2.339, 2.107, 7.993], [6.505, 2.275, 10.639], [8.251, 10.347, 3.153], [8.652, 3.564, 0.087], [7.972, 4.2, 9.151], [10.49, 4.729, 1.915], [1.126, 3.655, 9.915], [4.3, 0.649, 9.464], [10.147, 4.27, 4.591], [4.096, 9.76, 6.637], [6.232, 5.041, 11.346]], "Si": [[8.864, 4.1, 1.753], [0.636, 10.59, 7.632], [7.195, 11.365, 4.134], [6.738, 10.459, 0.174], [7.462, 5.749, 8.437], [8.391, 6.891, 1.547], [2.495, 8.655, 1.73], [4.847, 1.739, 10.739], [6.145, 5.096, 1.301], [9.383, 2.927, 3.725], [11.289, 4.931, 3.471], [4.798, 8.661, 1.636], [11.152, 11.375, 4.742], [0.511, 11.33, 10.965], [3.912, 4.654, 5.002], [5.284, 8.478, 10.436], [10.187, 11.674, 9.919], [0.418, 5.229, 10.461], [1.753, 2.031, 6.291], [2.578, 7.512, 10.085], [7.527, 0.648, 7.806], [8.893, 7.592, 8.782], [11.391, 10.931, 1.289], [9.307, 3.395, 8.27], [1.101, 2.374, 11.072], [7.297, 3.812, 10.741], [1.839, 6.737, 3.088], [7.522, 0.961, 10.127], [5.045, 9.359, 3.824], [3.161, 6.819, 5.109], [3.659, 1.217, 5.23], [2.045, 3.706, 8.524], [1.597, 9.233, 11.364], [5.817, 9.945, 6.578], [3.053, 10.549, 3.065], [2.104, 6.662, 7.279], [9.835, 2.504, 11.22], [8.37, 8.721, 3.778], [4.618, 5.458, 10.743], [11.629, 0.757, 6.576], [0.91, 11.537, 3.066], [11.694, 4.337, 0.719], [7.586, 5.722, 6.143], [1.631, 4.087, 5.149], [9.79, 1.073, 7.905], [2.61, 0.663, 9.025], [1.819, 4.559, 2.107], [11.397, 8.683, 0.609], [11.006, 7.858, 2.756], [4.989, 2.962, 6.167], [9.684, 4.773, 6.189], [6.214, 1.334, 2.901], [3.248, 10.74, 5.488], [3.946, 0.939, 2.915], [9.406, 11.39, 2.414], [5.438, 11.138, 9.224], [3.335, 9.487, 8.165]]}}, "structure_relaxed_by_dft": {"cubic_cell_side_angstrom": 11.795, "positions_angstrom": {"H": [[10.649, 5.921, 6.719], [3.058, 3.749, 1.868], [10.233, 7.288, 8.466], [10.283, 8.697, 11.554], [9.93, 0.319, 3.944], [7.099, 8.169, 3.747], [6.816, 1.637, 1.522], [4.699, 0.947, 0.232], [11.473, 10.225, 8.815], [5.648, 3.945, 1.896], [2.086, 2.493, 0.424], [0.545, 6.898, 7.227], [10.157, 3.232, 9.773], [9.478, 6.669, 0.338], [3.928, 2.87, 10.807], [3.668, 5.001, 0.024], [8.87, 7.905, 10.349], [8.029, 0.246, 5.209], [8.204, 9.972, 0.152], [11.423, 9.009, 3.645], [7.146, 1.981, 7.051], [0.523, 9.254, 6.935], [4.211, 4.275, 3.687], [6.168, 2.639, 5.56], [9.001, 8.777, 5.119], [5.255, 6.344, 1.63], [8.356, 8.743, 8.142], [1.717, 10.255, 5.73], [8.863, 0.918, 2.073], [4.348, 4.663, 9.521], [6.634, 8.086, 9.805], [3.173, 1.64, 1.853], [6.555, 11.329, 1.235], [6.679, 4.781, 5.349], [7.455, 7.849, 0.933], [7.534, 7.044, 5.628], [10.551, 10.148, 4.966], [9.41, 10.383, 9.94], [0.556, 1.398, 2.971], [10.28, 2.116, 3.507], [4.959, 2.793, 7.619], [8.301, 2.575, 4.858], [4.234, 7.712, 5.106], [6.434, 8.747, 6.914], [0.672, 5.072, 5.789], [6.396, 2.623, 3.601], [11.108, 5.396, 9.476], [6.027, 6.006, 8.897]], "N": [[6.288, 11.279, 7.609], [9.371, 7.735, 2.727], [9.109, 1.022, 10.851], [4.636, 9.656, 9.237], [6.185, 10.291, 4.815], [4.254, 7.147, 10.47], [5.608, 9.24, 0.036], [0.908, 3.943, 3.549], [1.567, 6.383, 10.519], [7.746, 5.494, 1.897], [2.636, 7.96, 8.331], [2.325, 5.04, 7.743], [0.148, 6.562, 3.405], [1.472, 0.869, 10.337], [6.633, 11.344, 10.391], [2.221, 10.868, 8.318], [11.375, 2.625, 0.13], [2.292, 2.092, 7.993], [6.484, 2.285, 10.625], [8.353, 10.427, 3.133], [8.634, 3.582, 0.104], [7.959, 4.193, 9.164], [10.495, 4.699, 1.924], [1.206, 3.661, 10.003], [4.281, 0.656, 9.462], [10.128, 4.407, 4.627], [4.094, 9.834, 6.564], [6.192, 5.047, 11.349]], "Si": [[8.843, 4.172, 1.768], [0.611, 10.531, 7.677], [7.237, 11.434, 4.085], [6.806, 10.471, 0.069], [7.408, 5.742, 8.458], [8.527, 6.971, 1.422], [2.638, 8.652, 1.76], [4.836, 1.706, 10.768], [6.151, 5.206, 1.31], [9.229, 3.102, 3.83], [11.301, 4.955, 3.473], [4.985, 8.805, 1.594], [11.188, 11.425, 4.594], [0.55, 11.33, 11.03], [3.789, 4.548, 5.1], [5.308, 8.469, 10.313], [10.201, 11.639, 9.968], [0.437, 5.231, 10.453], [1.595, 2.004, 6.342], [2.57, 7.553, 10.048], [7.508, 0.735, 7.754], [8.844, 7.569, 8.911], [11.587, 10.955, 1.403], [9.308, 3.396, 8.327], [1.127, 2.354, 11.118], [7.257, 3.826, 10.761], [1.93, 6.717, 3.069], [7.517, 0.997, 10.085], [5.331, 9.095, 3.756], [3.093, 6.752, 5.198], [3.378, 1.135, 5.146], [2.029, 3.69, 8.546], [1.704, 9.258, 11.415], [5.815, 10.018, 6.486], [3.408, 10.373, 3.095], [2.009, 6.654, 7.295], [9.819, 2.517, 11.266], [8.467, 8.789, 3.739], [4.571, 5.467, 10.743], [11.566, 0.638, 6.575], [1.109, 11.787, 3.131], [11.702, 4.355, 0.732], [7.539, 5.667, 6.167], [1.533, 4.02, 5.192], [9.778, 1.0, 7.933], [2.59, 0.649, 9.003], [1.841, 4.524, 2.16], [11.499, 8.725, 0.619], [11.101, 7.895, 2.739], [4.816, 2.741, 6.143], [9.714, 4.878, 6.246], [6.193, 1.369, 2.841], [3.103, 10.637, 5.374], [3.901, 0.857, 2.878], [9.547, 11.437, 2.419], [5.431, 11.172, 9.151], [3.352, 9.498, 8.084]]}}, "run_times": ["melt and quenches on learned NEPs in LAMMPS, and an anneal on PET-MAD-S 1.6, 6 runs (133 to 134 atoms): 3,921 to 7,629 s each on 4 vCPUs (AMD EPYC, Intel Xeon).", "r²SCAN+rVV10 relaxation in VASP, 6 runs (133 to 134 atoms): 614 to 2,273 s each on 16 vCPUs (AMD EPYC).", "r²SCAN response to a field in VASP, 4 runs (133 to 134 atoms): 770 to 3,996 s each on 16 vCPUs (AMD EPYC, Intel Xeon).", "r²SCAN+rVV10 force constants in VASP, 4 runs (133 to 134 atoms): 616 to 1,316 s each on 16 vCPUs (AMD EPYC, Intel Xeon).", "r²SCAN+rVV10 elastic constants in VASP, 6 runs (133 to 134 atoms): 1,033 to 2,643 s each on 16 vCPUs (AMD EPYC, Intel Xeon).", "HSE06 levels in VASP, 4 runs (133 to 134 atoms): 128 to 177 s each on 16 vCPUs (AMD EPYC, Intel Xeon).", "r²SCAN optical spectrum in VASP, 4 runs (133 to 134 atoms): 441 to 820 s each on 16 vCPUs (AMD EPYC, Intel Xeon)."]}